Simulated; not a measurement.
{"formula": "Sr2ZnTiS5", "space_group": "Cmc2_1", "property": "orbital make-up of the electronic states", "method": {"name": "r²SCAN, with Löwdin's projections of the states", "program": "our DFT code", "known_error": "In our tests on 61 crystals, our DFT code and VASP agreed within 0.05 eV on a centre and 1 point on a share nine times in ten, but another choice of orbitals often changes a share by 10 to 60% of itself, and typically moves a centre by 0.1 eV, or by 0.3 for an early metal's d and 0.7 for a metal's p."}, "notes": ["Our DFT code projects the states on free atoms' orbitals, made orthogonal by Löwdin's method, and our own script averages over energy, so counts and shares are approximate.", "A shell's centre is the mean energy of the middle 80% of its filled states, over all its element's atoms, and its marks are the means around their 10% and 90% points. Its count includes its share of the bonds, so a formally empty shell has one too.", "In our tests against measurement (in arXiv:1505.05245 and arXiv:2007.11150), r²SCAN put the d states of Zn and Cd 1.6 to 3.2 eV too high.", "Energies are from the valence-band top, and states are counted down to −17 eV. A shell may have gaps between its marks, so its centre is a mean and needn't be a level. Weight in a distant band can pull a mark far out, and the centre too.", "The shares of the highest filled and the lowest empty state are means over any states that are degenerate with them. Those within 0.3 eV can differ, since a flatter band nearby can outweigh that state.", "The rest of the states lies in shells that aren't named, such as most elements' outer s, or in no orbital, as between the atoms. Most metals' empty p shells aren't projected on, so their neighbours' counts and shares take in part of that weight.", "The empty d shell of Sr is projected on for the shares, and not for the counts.", "The d shell of Sr is wide enough to take in part of the neighbours' states, so its weight in the filled states can be too high."], "values": {"filled_shells": {"Zn 3d": {"electrons_per_atom": 10.0, "centre_eV": -6.14, "lower_mark_eV": -6.4, "upper_mark_eV": -5.4}, "Ti 3d": {"electrons_per_atom": 2.5, "centre_eV": null, "lower_mark_eV": null, "upper_mark_eV": -1.4}, "S 3p": {"electrons_per_atom": 5.1, "centre_eV": -2.2, "lower_mark_eV": -4.1, "upper_mark_eV": -0.7}}, "shares_within_0.3_eV_of_the_valence_band_top_percent": {"S 3p": 89, "Sr 4d": 3, "Zn 3d": 3, "Ti 3d": 2, "the rest": 2}, "shares_within_0.3_eV_of_the_conduction_band_bottom_percent": {"Ti 3d": 79, "S 3p": 12, "Sr 4d": 3, "the rest": 6}, "shares_of_the_highest_filled_state_percent": {"S 3p": 87, "Ti 3d": 5, "Sr 4d": 3, "Zn 3d": 2, "the rest": 2}, "shares_of_the_lowest_empty_state_percent": {"Ti 3d": 77, "S 3p": 9, "Sr 4d": 6, "the rest": 8}}, "structure": {"cell": {"a": 3.819, "b": 17.134, "c": 12.116}, "sites": [["Sr", "4a", 0, 0.1098, 0], ["Sr", "4a", 0, 0.1277, 0.38], ["Zn", "4a", 0, 0.4404, 0.2387], ["Ti", "4a", 0, 0.2139, 0.6689], ["S", "4a", 0, 0.0677, 0.6341], ["S", "4a", 0, 0.2829, 0.0357], ["S", "4a", 0, 0.3015, 0.3066], ["S", "4a", 0, 0.3501, 0.6837], ["S", "4a", 0, 0.4998, 0.4037]], "relaxed_in": "r²SCAN", "starting_structure": "a calculated one from the Alexandria database"}, "ground_state": {"method": "r²SCAN", "program": "our DFT code", "energy_above_hull_meV_per_atom": 50, "magnetic_order": "none"}, "notes_on_the_results": {"notes": ["Part of Ti 3d lies far down, among the s bands, which pull its lower mark down to −7.2 eV, and can pull its centre too, which comes out at −2.83 eV, so neither is given as a value.", "The remaining notes are on the crystal's structure and ground state.", "At its size, the gap in r²SCAN is typically 20 to 40% too narrow, by our tests, and can be under half the real one."]}, "run_times": {"this_property": ["Our DFT code, r²SCAN single point with density of states, 2 runs (18 atoms, 192 k-points, 1,125-point k-mesh for the density of states): 92 s to 1.9 min each on 16 vCPUs (AMD EPYC).", "Of these, the runs added for the analysis of the shells (methods run: r²SCAN) used 25 vCPU-minutes.", "Of these, the runs added for the analysis of the band edges (methods run: r²SCAN) used 31 vCPU-minutes.", "A calculation may also rest on runs that weren't added for it."]}}